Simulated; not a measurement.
{"formula": "Y3ScO6", "space_group": "Cmc2_1", "property": "Seebeck coefficient against doping and temperature", "of": {"carriers": "electrons"}, "method": {"name": "Boltzmann equation at a constant relaxation time, on r²SCAN's bands with spin–orbit coupling", "program": "The DFT code and BoltzTraP2 26.3.1", "known_error": "In our only tests with gaps over 1 eV in r²SCAN, on three oxides and TiCoSb, whose gaps reach 2.2 eV, it fell short of all 14 measured coefficients, typically by a third."}, "notes": ["BoltzTraP2 interpolated the bands from 101 k-points that symmetry leaves distinct, and misses further points near the edges by about 1 meV.", "Each mass is that of one parabolic band with as many electrons and the same conductivity or Seebeck coefficient.", "The values without an axis are for grains of all orientations side by side.", "While one sign of carrier conducts, the coefficient depends on how the relaxation time changes with energy, and not on its length. The second set of values has scattering in proportion to the density of states, which in doped crystals missed measurements by more, nearly always falling short, and sometimes had the wrong sign.", "The highest power factor is sought among the dopings of 10¹⁷ to 10²¹ per cm³ that give the coefficient the carriers' own sign, and leave the Fermi level within 0.5 eV of the gap.", "Doping only moves the Fermi level in the static crystal's bands, which is crude at 10²¹ per cm³. Phonon drag and polarons are left out, and whether the crystal can be so doped or so heated isn't calculated.", "The remaining notes are on the crystal's structure and ground state.", "The gap in r²SCAN is typically 20 to 30% too narrow, by our tests."], "caution": "The crystal's structure or ground state is in some doubt; see the notes after the results.", "values": {"net_doping_per_cm3": [1e+18, 1e+19, 1e+20, 1e+21], "seebeck_coefficient_microvolt_per_K": {"300 K": [-683, -485, -288, -101], "600 K": [-742, -544, -346, -148], "900 K": [-770, -572, -374, -174]}, "seebeck_coefficient_with_scattering_by_density_of_states_microvolt_per_K": {"300 K": [-650, -452, -258, -92], "600 K": [-732, -534, -337, -150], "900 K": [-772, -574, -376, -182]}, "seebeck_coefficient_by_axis_microvolt_per_K": {"a": {"300 K": [-696, -498, -299, -100], "600 K": [-737, -539, -340, -134], "900 K": [-758, -560, -360, -157]}, "b": {"300 K": [-659, -461, -264, -79], "600 K": [-716, -518, -320, -122], "900 K": [-744, -546, -347, -147]}, "c": {"300 K": [-695, -497, -300, -113], "600 K": [-758, -560, -361, -163], "900 K": [-786, -587, -389, -188]}}, "conductivity_over_relaxation_time_1e18_per_ohm_m_s": {"300 K": [0.007, 0.07, 0.7, 6.6], "600 K": [0.0063, 0.063, 0.63, 5.9], "900 K": [0.0057, 0.057, 0.57, 5.4]}, "conductivity_over_relaxation_time_by_axis_1e18_per_ohm_m_s": {"a": {"300 K": [0.0037, 0.038, 0.38, 3.9], "600 K": [0.0035, 0.035, 0.35, 3.2], "900 K": [0.003, 0.03, 0.3, 2.7]}, "b": {"300 K": [0.0073, 0.073, 0.71, 5.5], "600 K": [0.0054, 0.054, 0.53, 4.4], "900 K": [0.0043, 0.043, 0.42, 3.7]}, "c": {"300 K": [0.01, 0.1, 1.0, 10], "600 K": [0.01, 0.1, 1.0, 10], "900 K": [0.0099, 0.099, 0.99, 9.7]}}, "fermi_level_above_the_conduction_band_bottom_eV": {"300 K": [-0.15, -0.09, -0.02, 0.07], "600 K": [-0.34, -0.22, -0.1, 0.05], "900 K": [-0.55, -0.37, -0.19, 0.02]}, "conductivity_mass_in_electron_masses": {"300 K": [4.0, 4.0, 4.0, 4.3], "600 K": [4.4, 4.4, 4.5, 4.8], "900 K": [4.9, 4.9, 4.9, 5.2]}, "seebeck_mass_in_electron_masses": {"300 K": [4.3, 4.3, 4.3, 3.6], "600 K": [3.4, 3.4, 3.4, 3.0], "900 K": [2.8, 2.8, 2.8, 2.5]}, "highest_power_factor_over_relaxation_time_1e10_W_per_m_K2_s": {"300 K": 8.3, "600 K": 13, "900 K": 16}, "doping_at_that_power_factor_per_cm3": {"300 K": 4e+20, "600 K": 7e+20, "900 K": 9e+20}, "seebeck_coefficient_at_that_power_factor_microvolt_per_K": {"300 K": -164, "600 K": -180, "900 K": -187}, "gap_of_these_bands_eV": 4.3}, "structure": {"cell": {"a": 8.909, "b": 10.938, "c": 5.533}, "sites": [["Y", "4a", 0, 0.1028, 0], ["Y", "8b", 0.1998, 0.3874, 0.053], ["Sc", "4a", 0, 0.3388, 0.57], ["O", "4a", 0, 0.2775, 0.2254], ["O", "4a", 0, 0.4825, 0.8346], ["O", "8b", 0.1557, 0.2477, 0.7494], ["O", "8b", 0.1608, 0.0147, 0.2743]], "relaxed_in": "r²SCAN", "starting_structure": "a calculated one from the Alexandria database"}, "ground_state": {"method": "r²SCAN", "program": "dft", "energy_above_hull_meV_per_atom": 66, "magnetic_order": "none"}, "notes_on_the_results": {"notes": ["The bands have a gap of 4.30 eV, against a gap of 4.30 eV without spin–orbit coupling.", "Within 0.3 eV of their bottom, the conduction bands have minima at the zone-boundary point k = (0, 1, 0) (one valley). Here k is in the reciprocal axes of the conventional cell. Valleys with a barrier of under 15 meV between them count as one.", "The remaining notes are on the crystal's structure and ground state.", "The crystal lies 66 meV per atom above another structure of this formula, one built by analogy with a form of Ho₃ScO₆, in space group R-3."]}, "run_times": {"this_property": ["r²SCAN+SOC single point with band energies, 2 runs (20 atoms, 36 k-points): 33 s (bands at 39 k-points) and 63 s (bands at 86 k-points) on 16 vCPUs (AMD EPYC).", "BoltzTraP2, band interpolation and Boltzmann transport (20 atoms, 38 bands, 101 irreducible k-points): 10 s on 4 vCPUs (AMD EPYC).", "BoltzTraP2, band interpolation and search for valleys (20 atoms, 38 bands, 101 irreducible k-points): 3 s on 4 vCPUs (AMD EPYC).", "Together these used 26 vCPU-minutes."]}}